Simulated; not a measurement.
{"formula": "Na2MgSi5O12", "space_group": "P2/c", "property": "point defect", "of": {"defect": "Tb on Na's site", "site": ["Na", "2f", 0.5, 0.4571, 0.25]}, "method": {"name": "HSE06 supercell at one k-point, with the atoms held where r²SCAN left them after a search in PBEsol, and corrected for its size, with the 4f electrons of Tb held in the core, as many as Tb³⁺ has", "program": "VASP 6.6.1, with our DFT code for the band gap and the permittivities, and pydefect 0.10.1 for the correction", "known_error": "This sort of defect wasn't checked systematically, but donors' levels deeper than 0.1 eV were 0.3 eV from measured ones on average, and anion vacancies' 0.5 eV; any level at which the 4f shell of Tb gains or loses an electron is missing, and so is any charge that needs one."}, "notes": ["Only the nearest neighbours are listed, so longer bonds may be left out.", "The remaining notes are on the crystal's structure and ground state.", "The gap in r²SCAN is typically 20 to 30% too narrow, by our tests."], "caution": "Some of these results are doubtful; see the notes after them.", "values": {"host_band_gap_eV": 7.0, "stable_charges": [2, 0], "further_charges_may_be_stable": true, "transition_levels": [{"charges": "+2/0", "above_valence_band_eV": 5.68, "below_conduction_band_eV": 1.32}]}, "structure": {"cell": {"a": 5.272, "b": 8.629, "c": 9.236, "beta": 104.62}, "sites": [["Na", "2e", 0, 0.052, 0.25], ["Na", "2f", 0.5, 0.4571, 0.25], ["Mg", "2e", 0, 0.6553, 0.25], ["Si", "2f", 0.5, 0.8469, 0.25], ["Si", "4g", 0.1989, 0.3351, 0.4628], ["Si", "4g", 0.3182, 0.1515, 0.0448], ["O", "4g", 0.0854, 0.2472, 0.0924], ["O", "4g", 0.1929, 0.4942, 0.9018], ["O", "4g", 0.2606, 0.1558, 0.8621], ["O", "4g", 0.3004, 0.307, 0.6439], ["O", "4g", 0.3168, 0.0151, 0.6243], ["O", "4g", 0.3994, 0.2336, 0.3872]], "relaxed_in": "r²SCAN", "starting_structure": "a measured one from the Crystallography Open Database"}, "ground_state": {"method": "r²SCAN", "program": "our DFT code", "energy_above_hull_meV_per_atom": 13, "magnetic_order": "none"}, "notes_on_the_results": {"notes": ["Charges from +2 to 0 were calculated, in a supercell of 120 atoms whose images lie 10.1 Å apart. There, at one mean-value k-point, away from Γ, VASP relaxed 15 defect structures with PBEsol, and then, with r²SCAN, the best at each charge that the defect held. A relaxation stops, often at its first step in the second functional, once it is predicted to gain under 4 meV more in the first or 8 meV in the second, and that gain is counted. One that runs out of steps may have up to 50 meV left. The size correction (after Kumagai and Oba) uses a static permittivity of 6.5 to 7.7 by axis. Of two sites it is on the one that is lowest at a charge of +2, by 0.54 eV in PBEsol. Its other charges were started only there, and on another site its levels may differ.", "VASP then ran HSE06 on three of the defect's structures and on the perfect cell, with the atoms held. Those are the states that were stable in r²SCAN or might become so, and the hybrid hasn't tested any other charge. The valence-band top is the perfect cell's highest level, moved by r²SCAN's step from its k-point to the true top, and the gap of 7.0 eV is HSE06's by our DFT code.", "As the Fermi level rises through the gap, the defect's charge goes from +2 to 0. (+2/0) lies 5.68 eV above the valence-band top and 1.32 eV below the conduction-band bottom. It takes more than one electron at once (negative U), and there the charge +1 lies 0.10 eV higher. No negative state was found to be stable in the gap.", "Counting from the valence-band top, the study from r²SCAN's energies, in the same gap, has (+2/0) at 5.72 eV.", "At a charge of +2, it has 8 O at 2.29 to 2.78 Å, where Na had 6 O at 2.39 to 2.44 Å, and lies 0.3 Å off the site. At a charge of 0, it has 7 O at 2.18 to 2.65 Å, where Na had 6 O at 2.39 to 2.44 Å, and lies 0.4 Å off the site, and one O atom has moved 1.5 Å away from the defect's site.", "The 4f electrons of Tb are held in the core, so any band edge, level or trapping that they would bring is left out. No run was made at a negative charge, since the search stops where PBEsol shows no level of the defect's own for more electrons, so such a state isn't ruled out.", "HSE06 often makes so wide a gap too narrow, by a few tenths of an eV or, in the widest, by over 2 eV, so levels may lie further from one edge or both than is given, and one just inside the true gap may be missed."]}, "run_times": {"this_property": ["Our DFT code, r²SCAN single point (40 atoms, 24 k-points): 16 s on 4 vCPUs (AMD EPYC).", "Our DFT code, HSE06 single point with band energies (40 atoms, 16 k-points, bands at 1 k-point): 2.4 min on 16 vCPUs (Intel Xeon).", "Our DFT code, r²SCAN single point with band energies (40 atoms, 54 k-points, bands at 4 k-points): 10 s on 16 vCPUs (Intel Xeon).", "Our DFT code, r²SCAN DFPT Γ-point phonons, permittivity and Born charges with their ground state (40 atoms, 24 k-points, further k-points of its own for the field's response): 1.7 min on 16 vCPUs (AMD EPYC).", "pydefect, finite-size charge corrections, 13 runs: 2 to 4 s each on 4 vCPUs, summing to 41 s.", "Its runs, timed or not, include those on the perfect crystal, and the semilocal search for the defect's structures."]}}